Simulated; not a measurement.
{"formula": "NaLiPbCl4", "space_group": "Imma", "property": "effective masses", "method": {"name": "r²SCAN+rVV10 without spin–orbit coupling or phonons, as the bare bands' conductivity masses, averaged over each edge's carriers at 300 K", "program": "The DFT code and BoltzTraP2 26.3.1", "known_error": "Without spin–orbit coupling, masses in compounds of Tl, Pb, Bi, Po or At can be far off, and in our tests on two lead chalcogenides were about four times the measured ones or more."}, "notes": ["A carrier's mass is the harmonic mean over directions.", "The distance to the next band is the least at one k-point, among the states within 0.1 eV of the edge.", "Spin–orbit coupling on its heavy atoms can change the masses markedly.", "Coordinates of k are in the reciprocal axes of the conventional cell.", "The remaining notes are on the crystal's structure and ground state.", "Without spin–orbit coupling, the gap in r²SCAN+rVV10 of a halide of Tl or Pb is typically about 10% too narrow.", "With spin–orbit coupling a gap in r²SCAN+rVV10 is usually too narrow, so it needn't be nearer the real one than the gap without."], "structure": {"cell": {"a": 7.827, "b": 8.139, "c": 11.246}, "sites": [["Na", "4c", 0.25, 0.25, 0.25], ["Li", "4e", 0, 0.25, 0.6389], ["Pb", "4a", 0, 0, 0], ["Cl", "8h", 0, 0.0055, 0.2543], ["Cl", "8i", 0.238, 0.25, 0.4983]], "relaxed_in": "r²SCAN+rVV10", "starting_structure": "a calculated one from the Alexandria database"}, "values": {"electron_mass_mₑ": 0.91, "electron_masses_by_direction_mₑ": {"along a": 0.48, "along b": 1.3, "along c": 2.3}, "electron_density_of_states_mass_mₑ": 1.1, "effective_density_of_conduction_states_at_300_K_per_cm3": 2.8e+19, "conduction_bottom_at": "Γ", "distance_to_the_next_conduction_band_eV": 0.21, "hole_mass_mₑ": 1.4, "hole_masses_by_direction_mₑ": {"along c": 0.75, "along a": 2.5, "along b": 2.8}, "hole_density_of_states_mass_mₑ": 1.7, "effective_density_of_valence_states_at_300_K_per_cm3": 5.4e+19, "valence_top_at": "zone-boundary point k = (0, 0, 1)", "distance_to_the_next_valence_band_eV": 0.1}, "ground_state": {"method": "r²SCAN+rVV10", "program": "dft", "energy_above_hull_meV_per_atom": 60, "magnetic_order": "none"}, "run_times": {"this_property": ["r²SCAN+rVV10 single point with band energies, 6 runs (14 atoms, 3×3×3 k-mesh): from 7 s (bands at 36 k-points) to 27 s (bands at 255 k-points) on 16 vCPUs (Intel Xeon), summing to 92 s.", "BoltzTraP2, band interpolation and Boltzmann transport (14 atoms, 4 bands, 479 irreducible k-points): 9 s on 4 vCPUs (Intel Xeon).", "Together these used 25 vCPU-minutes."]}}